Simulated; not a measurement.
{"formula": "SrLaAuTeSe2", "space_group": "Cmcm", "property": "large polarons", "method": {"name": "r²SCAN+rVV10, by Fröhlich's model and Feynman's solution of it, from the band masses, the Born charges and the vibrations at Γ, with the response to a field in r²SCAN", "program": "dft", "known_error": "In our tests on six simple semiconductors and halides, the electrons' coupling lay within 20% of the value that follows from measurements in five (listed by Devreese, arXiv:cond-mat/0004497) and was half of it in CuCl (whose measured phonon we took from memory), and holes, edges of d or f bands and compounds of Pb, Bi or Po weren't tested."}, "notes": ["Spin–orbit coupling is left out. Where an edge is made of the levels of Au or Te or Se, other than s levels, it can change that carrier's mass severalfold, and the other values change with the mass.", "Masses are in electron masses, at the polar phonons' energy from each band edge, and α is the Fröhlich coupling. The model leaves out short-range forces, which can trap a carrier whatever its α.", "Here k is in the reciprocal vectors of the cell that is given.", "The remaining notes are on the crystal's structure and ground state.", "The gap in r²SCAN+rVV10 is typically 20 to 30% too narrow, by our tests."], "caution": "Some of these results are doubtful; see the notes after them.", "values": {"electron_frohlich_coupling": 1.63, "electron_polaron_binding_meV": 33, "electron_polaron_mass_m_e": 0.91, "hole_frohlich_coupling": 1.79, "hole_polaron_binding_meV": 36, "hole_polaron_mass_m_e": 0.95, "mean_longitudinal_polar_phonon_meV": 20}, "structure": {"cell": {"a": 4.269, "b": 14.288, "c": 11.54}, "sites": [["Sr", "4c", 0, 0.2205, 0.25], ["La", "4a", 0, 0, 0], ["Au", "4c", 0, 0.5254, 0.25], ["Te", "4c", 0, 0.8995, 0.25], ["Se", "8f", 0, 0.361, 0.5709]], "relaxed_in": "r²SCAN+rVV10", "starting_structure": "a calculated one from the Open Quantum Materials Database"}, "ground_state": {"method": "r²SCAN+rVV10", "program": "dft", "energy_above_hull_meV_per_atom": 104, "magnetic_order": "none"}, "notes_on_the_results": {"notes": ["ε∞ is 7.27 and ε₀ is 15.5, and 1/ε∞ − 1/ε₀, as a mean over directions, is 0.0729. The longitudinal polar modes that screen most lie between 17 and 23 meV.", "Electrons, at a point near k = (0, 0.67, 0): the conductivity mass is 0.67, and α uses ⟨√m⟩² = 0.68. Summed over the polar modes, α is 1.63, and with a mean phonon of 20 meV the length √(ħ/2mω) is 16.9 Å. The polaron is bound by 32.5 meV, and its mass is 0.91.", "Holes, at the zone-boundary point k = (0, 1, 0): the conductivity mass is 0.58, and α uses ⟨√m⟩² = 0.82. Summed over the polar modes, α is 1.79, and with a mean phonon of 20 meV the length √(ħ/2mω) is 15.5 Å. The polaron is bound by 35.8 meV, and its mass is 0.95. With the band's anisotropy, the coupling is taken to add to the polaron's mass as α = 2.46 would in a round band. By direction and band, the masses run from about 0.24 to 3.9 or more, so one mass stands for them only roughly. At 0.44 Å⁻¹ from this edge the band is still within 0.05 eV of it, where even the heaviest fitted mass would put it 0.19 eV away. So the band is flatter along that way than the model takes it to be, or has another valley there, and these carriers' values are rough.", "With so narrow a calculated gap, ε∞ and a light band's mass can be far off, and the polarons' values with them."]}, "run_times": {"this_property": ["r²SCAN+rVV10 finite-difference Γ-point phonons with their ground state (12 atoms, 80 k-points): 4.0 min on 16 vCPUs (Intel Xeon).", "r²SCAN DFPT permittivity and Born charges with their ground state (12 atoms, 80 k-points, 240-point k-mesh for the density and further k-points of its own for the field's response): 1.7 min on 16 vCPUs (AMD EPYC).", "r²SCAN+rVV10 single point with band energies, 2 runs (12 atoms, 24 k-points): 11 s (bands at 99 k-points) and 13 s (bands at 56 k-points) on 16 vCPUs.", "r²SCAN+rVV10 single point with band energies (12 atoms, 24 k-points, bands at 1 k-point): 20 s on 4 vCPUs (Intel Xeon).", "Together these used 1.7 vCPU-hours."]}}